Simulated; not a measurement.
{"formula": "CoNi4Cu", "space_group": "P4/mmm", "property": "magnetic moments under pressure", "method": {"name": "r²SCAN, from cells of slightly less and more volume with the shape and atoms relaxed, at 0 K", "program": "dft", "known_error": "In our tests of r²SCAN on three strongly magnetic metals, the net moment's fall with pressure was within 12% of the measured one in two of them, but three times too small in YFe₂, and in 29 crystals whose d ln m/d ln V was 1 or more, another meta-GGA found no magnetic order in half, and typically differed by a factor of two in the rest."}, "notes": ["The remaining notes are on the crystal's structure and ground state.", "r²SCAN puts the magnetic metals Cr, Fe and Co too low in energy beside many of their compounds, so one that has been made can seem unstable, most of all where that element is among its competing phases.", "r²SCAN can give a metal moments that are too large, or that the real one lacks, and can choose the wrong order."], "caution": "The crystal's structure or ground state is in some doubt; see the notes after the results.", "structure": {"cell": {"a": 2.461, "c": 10.556}, "sites": [["Co", "1a", 0, 0, 0], ["Ni", "2g", 0, 0, 0.3297], ["Ni", "2h", 0.5, 0.5, 0.1659], ["Cu", "1d", 0.5, 0.5, 0.5]], "relaxed_in": "r²SCAN", "starting_structure": "a calculated one from the Alexandria database"}, "values": {"log_moment_slope_with_log_volume": 0.81, "hydrostatic_bulk_modulus_GPa": 210}, "ground_state": {"method": "r²SCAN", "program": "dft", "energy_above_hull_meV_per_atom": 37, "magnetic_order": "ferromagnetic", "kind_of_order_is_decided_in_this_method": false}, "notes_on_the_results": {"notes": ["With 2% less and more volume (steps of 0.02 in ln V), and the shape and atoms relaxed, in the same magnetic order, the pressure changes by +4.41 and −4.01 GPa, which is a bulk modulus of 210 GPa. Each 1% of volume changes a by 0.31% and c by 0.37%.", "The integral of the spin density's size, which is 0.90 μB per atom, changes by −1.69% when squeezed and by +1.56% when stretched, so d ln m/d ln V is 0.81. The net moment changes by −0.064 and +0.056 μB per formula unit.", "The remaining notes are on the crystal's structure and ground state.", "The magnetic order is undecided, since the lowest states are too close to rank with confidence."]}, "run_times": {"this_property": ["r²SCAN relaxation in a fixed cell, 7 runs (6 atoms, 1,350 k-points, spin-polarised): from 9 s (1 step) to 17 s (3 steps) on 16 vCPUs (AMD EPYC), summing to 1.7 min."]}}